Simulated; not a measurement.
{"formula": "MnIn2Se2S2", "space_group": "R3m", "property": "one free layer's structure and bands, and the energy to peel it off the crystal", "method": {"name": "r²SCAN+rVV10", "program": "dft", "known_error": "Layers with moments or a Hubbard U are all but untested against measurement, and in our tests of r²SCAN+rVV10 on others its exfoliation energies lay within the wide scatter of measurements for three crystals and 35% under the one measurement for a fourth, and of gapless layers only graphene has been compared, whose work function it put 0.3 eV too low."}, "notes": ["The layer is polar, so its work functions are for its lower face and then its upper one, by the heights in its structure.", "The layer's values leave out spin–orbit coupling.", "The free layer keeps the order of spins that it has within the crystal, and no other was tried.", "r²SCAN can give a metal moments that the real one lacks, so the layer's may be false, and so may the bands that it has with them.", "The crystal's spins or orbitals distort it. The bulk structure given here averages that out, but the layer keeps it, and its strain and contacts are counted from the distorted crystal.", "The shortest contact between the crystal's layers is Se–Se.", "The layer was relaxed with about 14 Å of vacuum between its images, keeping its symmetry, and wasn't tested for distortions or unstable vibrations. Its cell is converged to about 0.3% by its stress, with any steps made between relaxations in fixed cells.", "The space group and the ground state are the bulk crystal's, as are the sizes of the errors in the later notes, though their warnings about the method hold for the layer too.", "The remaining notes are on the crystal's structure and ground state.", "r²SCAN+rVV10 can give a metal moments that are too large, or that the real one lacks, and can choose the wrong order."], "caution": "Some of these results are doubtful; see the notes after them.", "values": {"exfoliation_energy_meV_per_Å2": 33.6, "exfoliation_energy_meV_per_atom": 66, "exfoliation_energy_from_a_better_stacking_meV_per_Å2": 35.8, "layer_band_gap_eV": 0.0, "layer_states_at_fermi_level_per_eV_per_atom": 0.23, "layer_band_overlap_eV": 0.31, "layer_work_function_eV": [3.57, 6.09], "layer_step_in_vacuum_level_eV": 2.51, "layer_magnetic_order": "antiferromagnetic", "layer_thickness_between_outermost_nuclei_Å": 9.73, "layer_strain_when_freed_percent": {"least": -1.6, "greatest": 1.2}, "layer_spacing_in_the_crystal_Å": 12.62, "shortest_contact_between_layers_Å": 3.69}, "structure": {"free_layer": {"layer_group_in_its_standard_setting": "cm11", "cell": {"a": 3.94, "b": 6.941, "gamma": 90.0}, "columns": ["element", "x", "y", "height_Å", "moment_within_its_sphere_μB"], "atoms": [["Mn", 0.0, 0.3378, 4.032, -4.02], ["Mn", 0.5, 0.8378, 4.032, 4.02], ["In", 0.0, 0.6574, -3.617, 0.0], ["In", 0.5, 0.1574, -3.617, 0.0], ["In", 0.0, 0.0026, 0.322, 0.0], ["In", 0.5, 0.5026, 0.322, 0.0], ["Se", 0.0, 0.9887, -4.867, 0.0], ["Se", 0.5, 0.4887, -4.867, 0.0], ["Se", 0.0, 0.0073, 4.867, -0.04], ["Se", 0.5, 0.5073, 4.867, 0.04], ["S", 0.0, 0.6686, -1.198, 0.01], ["S", 0.5, 0.1686, -1.198, -0.01], ["S", 0.0, 0.3338, 1.548, 0.0], ["S", 0.5, 0.8338, 1.548, 0.0]], "relaxed_in": "r²SCAN+rVV10"}, "bulk_crystal": {"cell": {"a": 3.981, "c": 37.87}, "sites": [["Mn", "3a", 0, 0, 0], ["In", "3a", 0, 0, 0.2354], ["In", "3a", 0, 0, 0.4651], ["Se", "3a", 0, 0, 0.1], ["Se", "3a", 0, 0, 0.3566], ["S", "3a", 0, 0, 0.5301], ["S", "3a", 0, 0, 0.9349]], "relaxed_in": "r²SCAN+rVV10", "starting_structure": "a calculated one from the Alexandria database"}}, "ground_state": {"method": "r²SCAN+rVV10", "program": "dft", "energy_above_hull_meV_per_atom": 91, "magnetic_order": "antiferromagnetic"}, "notes_on_the_results": {"notes": ["By an estimate from runs of rigid layers, the crystal would gain 2.2 meV/Å² by sliding its layers to another stacking.", "The layer's bands overlap only slightly, and the method makes gaps too narrow, so the real layer may have one.", "The cell given is the layer's magnetic one, with 2 times the area of its chemical cell.", "The remaining notes are on the crystal's structure and ground state.", "Another structure of this formula, one from the Materials Project in space group R3m too but with its atoms arranged differently, lies 11 meV per atom below the crystal.", "A non-collinear magnetic order, of which none was calculated, is likely to be lower.", "In its magnetic order, a distortion strains the crystal by up to 0.6% and shifts atoms by up to 0.04 Å, which is averaged out in the structure that is given.", "The ground state's bands, in r²SCAN+rVV10, touch or overlap only slightly, and that functional can close a real gap."]}, "run_times": {"this_property": ["r²SCAN+rVV10 single point, 8 runs (14 atoms, spin-polarised): from 28 s (112 k-points, cell with vacuum) to 2.2 min (672 k-points) on 16 vCPUs (AMD EPYC), summing to 13 min.", "r²SCAN+rVV10 relaxation in a fixed cell, 6 runs (14 atoms, 112 k-points, spin-polarised, cell with vacuum): from 37 s (5 steps) to 57 s (6 steps) on 16 vCPUs (AMD EPYC), summing to 4.7 min.", "r²SCAN+rVV10 single point with band energies, 3 runs (14 atoms, 112 k-points, spin-polarised, cell with vacuum): from 37 s (bands at 15 k-points) to 74 s (bands at 114 k-points) on 16 vCPUs (AMD EPYC), summing to 3.0 min.", "Together these used 5.4 vCPU-hours."]}}